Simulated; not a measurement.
{"formula": "Ca3WO6", "space_group": "R-3", "property": "point defect", "of": {"defect": "Nb on W's site", "site": ["W", "3b", 0, 0, 0.5]}, "method": {"name": "DD-RSH-CAM supercell at one k-point, with the atoms held where r²SCAN left them after a search in PBEsol, and corrected for its size", "program": "VASP 6.6.1, with our DFT code for the band gap and the permittivities, and pydefect 0.10.1 for the correction", "known_error": "Four deep acceptors' levels were 0.4 to 1.2 eV deeper than measured."}, "notes": ["Where Nb has a partly filled d or f shell, its levels are less sure, since its structures and spins come from semilocal functionals, and a hybrid too can misplace such a shell.", "This Nb has no valence electron left to give once the defect's charge is −1, so at +1 the further holes are on the host's atoms. Only the nearest neighbours are listed, so longer bonds may be left out.", "The remaining notes are on the crystal's structure and ground state.", "In a wide-gap oxide of Ti, V, Nb, Ta, Mo or W, the gap in r²SCAN is typically 0 to 15% below the measured edge of absorption, by our tests."], "caution": "Some of these results are doubtful; see the notes after them.", "structure": {"cell": {"a": 9.358, "c": 10.968}, "sites": [["Ca", "18f", 0.0415, 0.2697, 0.2057], ["W", "3a", 0, 0, 0], ["W", "3b", 0, 0, 0.5], ["O", "18f", 0.0261, 0.1773, 0.896], ["O", "18f", 0.0275, 0.1852, 0.4039]], "relaxed_in": "r²SCAN", "starting_structure": "a calculated one from the Alexandria database"}, "values": {"host_band_gap_eV": 6.45, "stable_charges": [1, 0, -1], "transition_levels": [{"charges": "+1/0", "above_valence_band_eV": 2.29, "below_conduction_band_eV": 4.16}, {"charges": "0/-1", "above_valence_band_eV": 2.31, "below_conduction_band_eV": 4.14}]}, "ground_state": {"method": "r²SCAN", "program": "our DFT code", "energy_above_hull_meV_per_atom": 0, "magnetic_order": "none"}, "notes_on_the_results": {"notes": ["Charges from +3 to −1 were calculated, in a supercell of 80 atoms whose images lie 11.0 Å apart. There, at one mean-value k-point, away from Γ, VASP relaxed 15 defect structures with PBEsol, and then, with r²SCAN, the best at each charge that the defect held. A relaxation stops, often at its first step in the second functional, once it is predicted to gain under 4 meV more in the first or 8 meV in the second, and that gain is counted. One that runs out of steps may have up to 50 meV left. The size correction (after Kumagai and Oba) uses a static permittivity of 12.3 to 14.2 by axis. Of two sites it is on the one that is lowest at a charge of −1, by 0.07 eV in PBEsol. Its other charges were started only there, and on another site its levels may differ.", "VASP then ran DD-RSH-CAM on four of the defect's structures and on the perfect cell, with the atoms held. Those are the states that were stable in r²SCAN or might become so, with any other spin that lay lowest in PBEsol but that neither of the two could hold, and the hybrid hasn't tested any other charge. The valence-band top is the perfect cell's highest level, moved by r²SCAN's step from its k-point to the true top, and the gap of 6.4 eV is DD-RSH-CAM's by our DFT code. These values leave out spin–orbit coupling, which narrows the ground state's gap by 0.07 eV. DD-RSH-CAM's share of exact exchange falls from 100% at short range to 27% at long range, which is the inverse of the crystal's electronic permittivity, and is half way between at 0.3 Å. Where a band edge is made of d levels whose shell isn't full, DD-RSH-CAM's gap can be far too wide: by 1 to 3 eV in the monoxides from MnO to NiO (Liu et al., 2020, J. Phys.: Condens. Matter 32, 015502). In our tests it is 0.7 eV too wide in TiO₂, whose shell is empty, and in LiCoO₂, whose cobalt has no moment, it is 6.5 eV where HSE06 gives 4.2.", "As the Fermi level rises through the gap, the defect's charge goes from +1 to 0, then −1. (+1/0) lies 2.29 eV above the valence-band top and 4.16 eV below the conduction-band bottom. (0/−1) lies 2.31 eV above the valence-band top and 4.14 eV below the conduction-band bottom.", "Counting from the valence-band top, the study from r²SCAN's energies, in HSE06's gap of 4.9 eV, has (+1/0) unsettled at 0.54 eV; (0/−1) at 1.48 eV. That puts (0/−1) 3.39 eV below HSE06's conduction-band bottom. That study's energy at a charge of 0 isn't plain r²SCAN's, whose self-interaction tends to spread a carrier. The trapped hole's energy is taken from its orbital, as calculated in the same structure without that carrier.", "At a charge of −1, it has 6 O at 2.02 Å, where W had 6 O at 1.93 Å. At a charge of 0, with one unpaired electron and 89% of the atoms' spin on two O, it has 6 O at 1.93 to 2.11 Å, where W had 6 O at 1.93 Å. At a charge of +1, it has 6 O at 1.89 to 2.18 Å, where W had 6 O at 1.93 Å, and lies 0.3 Å off the site, and two O have formed a bond of 1.53 Å.", "With self-interaction taken out, the study in r²SCAN traps a hole 1.48 eV from the valence-band top, at a charge of 0. Methods can differ by half an eV or more on such a carrier, even on one structure.", "The charge 0 is stable by only 0.01 eV, which is within this method's error, so it may not be stable at all. In the study in r²SCAN, the last hole at a charge of +1 is bound hardly more deeply, if at all, than one that traps itself in the perfect crystal, which gains 0.87 eV with its self-interaction avoided. So it may belong or pass to the host, and that charge may not be stable."]}, "run_times": {"this_property": ["Our DFT code, r²SCAN DFPT permittivity and Born charges with their ground state (20 atoms, 54 k-points, further k-points of its own for the field's response): 12 s on 16 vCPUs (AMD EPYC).", "Our DFT code, RPA@r²SCAN dielectric matrix at one q-point with its ground state (20 atoms, 4 k-points, 1,157 empty bands, 150 eV screening cutoff): 27 s on 16 vCPUs (AMD EPYC).", "Our DFT code, DD-RSH-CAM single point (20 atoms, 3×3×3 k-mesh): 36 s on 16 vCPUs (AMD EPYC).", "Our DFT code, DD-RSH-CAM's screened stand-in single point with band energies (20 atoms, 3×3×3 k-mesh, bands at 2 k-points): 62 s on 16 vCPUs (AMD EPYC).", "Our DFT code, r²SCAN single point (20 atoms, 54 k-points): 12 s on 4 vCPUs (AMD EPYC).", "Our DFT code, HSE06 single point with band energies (20 atoms, 3×3×3 k-mesh, bands at 2 k-points): 48 s on 16 vCPUs (AMD EPYC).", "Our DFT code, r²SCAN single point with band energies (20 atoms, 81 k-points, bands at 4 k-points): 12 s on 4 vCPUs (AMD EPYC).", "Our DFT code, r²SCAN DFPT Γ-point phonons, permittivity and Born charges with their ground state (20 atoms, 54 k-points, further k-points of its own for the field's response): 42 s on 16 vCPUs (AMD EPYC).", "pydefect, finite-size charge corrections, 24 runs: 2 to 4 s each on 4 vCPUs, summing to 55 s.", "Its runs, timed or not, include those on the perfect crystal, and the semilocal search for the defect's structures."]}}